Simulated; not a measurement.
{"material": "amorphous Zr₃₁Ti₂₈Al₂₃Lu₁₈ oxide", "family": "amorphous high-κ oxides", "design": {"base": "Ti", "second": "Lu", "second_percent": 18, "third": "Al", "third_percent": 23, "fourth": "Zr", "fourth_percent": 31, "nitrogen": 0}, "nominal_atomic_percent": {"Al": 8.23, "Lu": 6.44, "O": 64.22, "Ti": 10.02, "Zr": 11.09}, "method": "One cell of this glass, which learned potentials quenched from the melt and DFT then relaxed. One cell's values scatter about the glass's. Springs kept the hot anions from pairing. So fast a quench leaves more disorder than a real glass has, and the composition may really crystallise or unmix. VASP then calculated the cells in r²SCAN+rVV10 at one k-point, without spin. A cell counts as relaxed if no force is over 0.15 eV/Å. A learned potential proposes how the ions follow a strain or a field, and directions in which it slides are pinned. That can leave one cell's modulus a fifth too high. The moduli are Voigt's averages, an upper bound. Neighbours are counted within 1.32 times the cation's usual distance to its three nearest anions, and their means are over the cations. The mean bond length averages each kind of bond's median. The formation energy is from the elements' crystals and molecules, whose runs had their own cutoff and k-meshes, with no correction. The electrons' responses are plain r²SCAN's. The spectrum is of independent electrons on a finer mesh, with the empty bands raised by HSE06's shift. Tauc's line is fitted where α is 30,000 to 200,000 per cm, and no gap is given where it ends well below the cells' lowest transitions. The index is at 633 nm, from ε∞ in a finite field, with that spectrum's dispersion.", "check_against_measurements": {"summary": "Against measurements on dense films and bulk glasses of oxides and oxynitrides, this method's mean error, and its root-mean-square error in a change, were: density 1% low and 5% (45 cases); Young's modulus 18% low and 21% (29 cases); index 1% high and 3% (34 cases); dielectric constant κ 3% low and 37% (76 cases); Tauc gap 13% low and 23% (31 cases, and 1 with no value). Over amorphous materials of all sorts, they were 1% high and 2% for 50 bond lengths, and 1% high and 13% for 53 coordination numbers. No formation energy or thermal conductivity was compared.", "properties": {"density": {"bar": "met", "least_change_taken_as_resolved": "12%"}, "Young's modulus": {"bar": "missed, with an error in a change of 21% (23% among films), against a bar of 11% and 64% for predicting no change", "least_change_taken_as_resolved": "26%"}, "refractive index": {"bar": "missed, with an error in a change of 4.1% among films, against a bar of 3.5% and 19% for predicting no change", "least_change_taken_as_resolved": "7%"}, "dielectric constant κ": {"bar": "missed, with an error in a change of 37% (45% among films), against a bar of 15% and 90% for predicting no change", "least_change_taken_as_resolved": "57%"}, "Tauc gap": {"bar": "missed, with an error in a change of 23%, against a bar of 9% and 39% for predicting no change", "least_change_taken_as_resolved": "26%"}, "mean bond length": {"bar": "missed, with an error in a change of 2.7% among films, against a bar of 2% and 22% for predicting no change", "least_change_taken_as_resolved": "4%"}, "mean coordination number": {"bar": "missed, with an error in a change of 13% (15% among films), against a bar of 10% and 69% for predicting no change", "least_change_taken_as_resolved": "17%"}}}, "known_limit": "In the comparison with measurements, five of nine films with much La or Zr had a calculated κ of 1.6 to 1.8 times the measured one, though two of LaLuO₃ had a third too little. So a rise in κ that comes from adding either may not be real.", "atoms_in_the_cell": {"Al": 8, "Lu": 6, "O": 63, "Ti": 10, "Zr": 11}, "density_g_per_cm3": 5.412, "youngs_modulus_gpa": 137.696, "mean_coordination": 5.8, "mean_bond_length_angstrom": 2.054, "formation_energy_ev_per_atom": -3.494, "static_dielectric_constant": 22.147, "refractive_index": 2.131, "tauc_gap_ev": 4.214, "bulk_modulus_gpa": 103.536, "shear_modulus_gpa": 53.857, "electronic_dielectric_constant": 4.367, "hse06_gap_between_levels_at_gamma_ev": 4.213, "failures": [], "structure_from_the_learned_potential": {"cubic_cell_side_angstrom": 10.579, "positions_angstrom": {"Al": [[2.352, 7.358, 6.94], [9.796, 7.982, 4.053], [2.611, 3.513, 1.681], [5.021, 3.75, 10.217], [7.941, 9.256, 1.995], [4.515, 6.497, 8.854], [6.26, 5.529, 6.108], [4.98, 7.865, 5.853]], "Lu": [[9.826, 5.262, 6.331], [0.144, 9.798, 6.279], [2.345, 4.498, 4.592], [0.324, 9.87, 1.5], [0.154, 7.881, 9.095], [8.503, 5.006, 3.141]], "O": [[9.079, 9.058, 7.76], [1.109, 3.082, 9.226], [1.687, 9.937, 8.152], [4.359, 7.888, 9.976], [1.957, 4.81, 0.448], [4.342, 7.572, 2.45], [10.345, 0.918, 7.812], [7.251, 6.42, 2.196], [4.555, 0.464, 3.835], [1.855, 0.582, 0.154], [5.516, 2.614, 8.887], [6.355, 6.542, 9.264], [4.442, 0.187, 9.571], [2.696, 6.56, 5.395], [9.606, 1.848, 10.121], [6.067, 2.162, 1.665], [2.701, 1.648, 7.966], [2.18, 0.182, 5.576], [4.807, 0.9, 6.953], [8.86, 3.525, 7.562], [2.514, 9.646, 2.605], [8.018, 4.021, 10.494], [5.193, 6.601, 7.151], [3.86, 4.3, 2.762], [0.532, 3.773, 5.363], [9.676, 5.571, 1.22], [3.175, 1.78, 2.364], [7.83, 6.166, 6.633], [0.724, 0.814, 3.3], [1.278, 3.482, 2.886], [6.125, 3.811, 6.482], [6.802, 9.515, 3.379], [0.266, 5.36, 8.519], [7.186, 0.968, 9.981], [5.66, 5.01, 0.696], [6.982, 8.532, 0.714], [0.639, 7.713, 6.949], [7.465, 0.913, 7.273], [6.688, 1.727, 4.79], [9.051, 2.988, 2.52], [8.814, 6.956, 9.368], [0.833, 8.599, 4.37], [1.661, 6.132, 2.95], [10.096, 9.703, 10.115], [6.545, 9.448, 8.785], [0.994, 7.683, 0.578], [8.617, 3.863, 5.025], [6.473, 8.818, 6.202], [4.138, 4.718, 9.013], [4.13, 8.749, 4.58], [8.995, 9.195, 5.049], [3.631, 8.635, 6.971], [3.653, 2.793, 0.264], [9.611, 6.306, 4.425], [8.698, 0.253, 1.722], [2.614, 6.61, 8.506], [9.138, 1.285, 5.334], [5.584, 6.429, 4.732], [3.832, 2.963, 5.113], [2.554, 4.244, 7.099], [4.765, 10.151, 1.306], [6.421, 4.218, 3.514], [9.445, 8.437, 2.398]], "Ti": [[5.468, 9.147, 10.353], [4.979, 9.416, 3.023], [5.929, 0.85, 8.524], [7.819, 2.66, 6.083], [3.146, 10.47, 7.12], [1.204, 1.186, 8.94], [2.057, 4.729, 8.788], [2.541, 0.508, 3.676], [3.588, 0.934, 0.564], [0.855, 6.043, 1.299]], "Zr": [[9.674, 3.726, 9.323], [8.807, 0.156, 8.976], [7.437, 7.711, 7.911], [7.582, 6.075, 0.216], [10.321, 2.491, 3.998], [2.525, 7.769, 3.703], [5.226, 2.549, 3.487], [4.213, 3.015, 7.118], [7.967, 2.027, 1.045], [5.356, 5.782, 2.654], [7.427, 10.378, 5.317]]}}, "structure_relaxed_by_dft": {"cubic_cell_side_angstrom": 10.484, "positions_angstrom": {"Al": [[2.326, 7.256, 6.867], [9.719, 7.874, 3.995], [2.57, 3.479, 1.654], [5.117, 3.574, 10.335], [7.875, 9.131, 1.949], [4.498, 6.369, 8.794], [6.197, 5.471, 5.99], [4.887, 7.794, 5.792]], "Lu": [[9.796, 5.235, 6.314], [0.099, 9.791, 6.183], [2.34, 4.458, 4.556], [0.346, 9.785, 1.55], [0.204, 7.845, 9.0], [8.454, 4.931, 3.089]], "O": [[9.017, 9.003, 7.692], [1.044, 3.085, 9.23], [1.621, 9.813, 8.13], [4.27, 7.752, 9.937], [2.003, 4.813, 0.44], [4.308, 7.553, 2.375], [10.25, 0.967, 7.758], [7.217, 6.403, 2.219], [4.597, 0.488, 3.81], [1.791, 0.585, 0.205], [5.5, 2.529, 8.862], [6.305, 6.535, 9.125], [4.312, 0.108, 9.44], [2.697, 6.515, 5.311], [9.425, 1.905, 10.052], [5.855, 2.448, 1.371], [2.659, 1.659, 7.941], [2.171, 0.209, 5.584], [4.752, 0.894, 6.882], [8.782, 3.559, 7.56], [2.583, 9.602, 2.529], [7.793, 3.986, 10.406], [5.098, 6.475, 7.054], [3.814, 4.276, 2.729], [0.561, 3.679, 5.364], [9.604, 5.412, 1.054], [3.177, 1.786, 2.385], [7.768, 6.119, 6.481], [0.764, 0.788, 3.308], [1.218, 3.444, 2.823], [6.122, 3.767, 6.454], [6.746, 9.382, 3.325], [0.314, 5.361, 8.484], [7.067, 0.817, 9.957], [5.557, 5.109, 0.675], [6.949, 8.393, 0.65], [0.611, 7.591, 6.823], [7.393, 0.92, 7.212], [6.685, 1.741, 4.702], [8.931, 2.91, 2.495], [8.761, 6.846, 9.231], [0.829, 8.597, 4.213], [1.634, 6.049, 2.913], [9.985, 9.641, 10.064], [6.422, 9.324, 8.65], [1.031, 7.653, 0.62], [8.583, 3.782, 4.987], [6.379, 8.742, 6.124], [4.165, 4.576, 8.976], [4.04, 8.719, 4.533], [8.883, 9.024, 5.003], [3.58, 8.545, 6.925], [3.526, 2.742, 0.221], [9.625, 6.194, 4.351], [8.598, 0.245, 1.751], [2.615, 6.526, 8.44], [9.117, 1.163, 5.306], [5.502, 6.418, 4.658], [3.874, 2.972, 5.079], [2.546, 4.204, 7.056], [4.836, 10.121, 1.269], [6.374, 4.208, 3.522], [9.356, 8.282, 2.335]], "Ti": [[5.4, 9.014, 10.231], [4.935, 9.336, 2.97], [5.844, 0.775, 8.436], [7.755, 2.657, 6.109], [3.102, 10.36, 7.147], [1.165, 1.217, 8.905], [2.089, 4.666, 8.774], [2.567, 0.498, 3.696], [3.537, 0.91, 0.571], [0.856, 5.992, 1.264]], "Zr": [[9.552, 3.853, 9.354], [8.72, 0.173, 8.912], [7.397, 7.649, 7.772], [7.479, 6.1, 0.214], [10.222, 2.443, 3.986], [2.505, 7.71, 3.598], [5.16, 2.557, 3.464], [4.207, 3.014, 7.151], [7.855, 2.011, 1.005], [5.307, 5.767, 2.623], [7.35, 10.286, 5.225]]}}, "run_times": ["melt and quench on the learned potential PET-MAD-S 1.6 (with VASP's single points, to correct its pressure), 6 runs (98 to 103 atoms): 5,291 to 14,335 s each on 4 vCPUs (AMD EPYC).", "r²SCAN+rVV10 relaxation in VASP, 6 runs (98 to 103 atoms): 1,260 to 8,459 s each on 16 vCPUs (AMD EPYC, Intel Xeon).", "r²SCAN response to a field in VASP, 4 runs (98 to 103 atoms): 2,569 to 4,281 s each on 16 vCPUs (AMD EPYC, Intel Xeon).", "r²SCAN+rVV10 force constants in VASP, 4 runs (98 to 103 atoms): 828 to 2,090 s each on 16 vCPUs (AMD EPYC, Intel Xeon).", "r²SCAN+rVV10 elastic constants in VASP, 6 runs (98 to 103 atoms): 1,779 to 2,855 s each on 16 vCPUs (AMD EPYC, Intel Xeon).", "HSE06 levels in VASP, 4 runs (98 to 103 atoms): 230 to 601 s each on 16 vCPUs (AMD EPYC, Intel Xeon).", "r²SCAN optical spectrum in VASP, 4 runs (98 to 103 atoms): 699 to 2,424 s each on 16 vCPUs (AMD EPYC, Intel Xeon)."]}